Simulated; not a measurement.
{"title": "Cl• breaking the Si–Ge back bond of (*Ge)₂(*SiCl)SiCl, from the Si side, on Si(100)-(2×1), with one Cl on each dimer atom", "sort": "a radical's attack on a back bond", "process": "chemical etching, by neutral molecules or atoms in a vacuum, with no ions, light or solvent", "equation": "(*Ge)₂(*SiCl)SiCl + Cl(g) → (*Ge)(*SiCl)SiCl₂ + *Ge•", "notation": "A star marks an atom that is bound to the rest of the solid, a dot a dangling bond, and (g) one molecule or atom in the gas.", "surface": "Si(100)-(2×1), with one Cl on each dimer atom. Ge took the place of two of the Si atoms that bind the reacting atom to the solid.", "molecules": ["Cl, chlorine atom"], "series": [{"series": "A radical breaks one of a surface atom's bonds (the etchant: Cl; the surface: Si(100)-(2×1), with one Cl on each dimer atom; the site: 1; the atom's end groups: Cl; the atom's bonds to the solid: 3; the atom that the radical attacks: the reacting one; the atom's replaced neighbours: 2 Ge; the kind of bond: one to the solid)", "what_changes": "the bond", "here": "to *Ge (a back bond)"}, {"series": "A radical breaks one of a surface atom's bonds (the etchant: Cl; the surface: Si(100)-(2×1), with one Cl on each dimer atom; the site: 1; the atom's end groups: Cl; the atom's bonds to the solid: 3; the atom that the radical attacks: the reacting one; the kind of bond: one to the solid)", "what_changes": "the atom's replaced neighbours, and where an atom has unlike bonds the one that breaks", "here": "2 Ge, bond to *Ge (a back bond)"}, {"series": "A radical breaks one of a surface atom's bonds (the etchant: Cl; the surface: Si(100)-(2×1), with one Cl on each dimer atom; the site: 1; the atom's end groups at first: Cl; the atom that the radical attacks: the reacting one; the atom's replaced neighbours: 2 Ge; the kind of bond: one to the solid; the earlier steps' gas: Cl₂)", "what_changes": "the number of earlier steps on that atom, and where an atom has unlike bonds the one that breaks", "here": "0, (*Ge)₂(*SiCl)SiCl, bond to *Ge (a back bond)"}, {"series": "A radical breaks one of a surface atom's bonds (the etchant: X; the surface: Si(100)-(2×1), with one X on each dimer atom; the site: 1; the bond: to *Ge (a back bond); the atom's end groups: X; the atom's bonds to the solid: 3; the atom that the radical attacks: the reacting one; the atom's replaced neighbours: 2 Ge)", "what_changes": "the halogen X", "here": "Cl"}], "method": {"slab": "The slab was cut from the bulk crystal, with 7 atomic layers and an H-capped back. The lowest 2 layers and their H are held. For this record DFT relaxed all but the 32 held atoms of the slab's 80 (Ge₂Si₅₄H₁₆Cl₈), in a periodic cell of 10.87 by 10.87 Å at 90° (1.18 nm²) that is 27.5 Å high.", "dft": "Plane-wave PAW DFT, with a cutoff of 510 eV (around which the plane waves fade out), a 2×2 mesh of k-points shifted from Γ by 0.5 and 0.5 of a step, Gaussian smearing of 0.01 eV and a dipole correction. Each gas is one molecule in a box, at the same cutoff. Structures were converged on r²SCAN+rVV10's own forces, to 0.03 eV/Å unless a doubt says otherwise, by our optimiser, in which a learned potential only chooses the next point. Each energy is then a single point with a search for lower electronic states, magnetic ones included. The values in HSE06-D3(BJ), rev-vdW-DF2 and RPBE are such single points on r²SCAN+rVV10's structures, and not those methods' own minima or saddles. RPBE has no dispersion term, so can put a state that dispersion binds, as it does a large adsorbed molecule, far too high.", "search": "Paths were searched with the potential PET-MAD (PET-MAD-S 1.6, learned from r²SCAN without spin), with D3(BJ) added. From 2 choices of reacting atoms it relaxed 80 poses with the bonds half made, tried to climb from 5 of them to saddles, and drove the bonds from 26 other starts, and found 19 paths, repeats included. 3 of the lowest paths were then tried in DFT. The record gives one that runs downhill from the gas if there is one, and otherwise the lowest, preferring those without side reactions. Each saddle has a negative curvature in DFT, and was followed down on both sides. A lower path, or another reaction altogether, may exist. Any barrier between the gas and the path's start wasn't searched for in DFT. Beside those counts, a second search from 25 new starts, with another learned potential, offered DFT two further paths. The path that is given came from it. Paths that begin after some other reaction were refused. The lowest product was also sought by a second search, from new starts.", "clusters": "A value “on a cluster” is the slab's in HSE06-D3(BJ), plus the named method's less HSE06-D3(BJ)'s on H15Cl2Ge2Si7, which is cut from each structure around the reacting atoms, with H on its 15 cut bonds. A gas is its own cluster. Those runs are the DFT code's, all-electron and scalar-relativistic, with the functionals in x2c-TZVPPall with added diffuse functions, and with no counterpoise correction. Whatever the cluster leaves out, such as most of a molecule's binding by dispersion, stays the hybrid's. As a test of the cut, the change from r²SCAN+rVV10 to HSE06-D3(BJ) in the reaction energy differs by 0.01 eV between cluster and slab, or 1% of that value.", "zero_point_terms": "They are harmonic, from the vibrations of 9 atoms at and around the reacting bonds, with all the others held.", "warnings": "The optimiser's points go through the program's interface for dynamics, which can warn of a trajectory's energy whenever the search jumps to an unrelated structure. A real change of electronic state at a given structure shows against its single point, and is then listed as a doubt."}, "known_errors": ["For five abstractions of H from silanes and germane by H or Br atoms in the gas, whose measured activation energies are 0.03 to 0.22 eV, r²SCAN+rVV10 and HSE06-D3(BJ) gave no barrier, and CCSD(T) on r²SCAN+rVV10's paths was 67% too low, so all missed our mark. The highest step of one atom's removal didn't predict the measured activation energies of eight whole etches of Si and SiO₂, and missed our mark. Three of those, all by halogens or their atoms, had a stage for which no path to a stable product was found, and the other five were off by 0.8 eV on average (about 80%).", "In a random 44 steps with a whole barrier, a harder search from another seed moved that by a mean 0.04 eV (3%), and lowered no highest saddle by over 0.05 eV, but in two it found only a barrier 0.3 or 0.5 eV (5 or 48%) higher. Of eight with a partial or stray path, it lowered one by 1.05 eV (75% of those barriers' mean). Of 11 with no barrier, it gave a saddle in one. ", "Energies are electronic ones, extrapolated to no smearing, with no zero-point, thermal or entropy terms and no spin–orbit coupling. They hold for this slab and coverage, and the slab's size wasn't varied for this case.", "A radical's barrier depends on the side from which it comes, and even a harder search can miss the best side. "], "doubts": ["Semilocal DFT spreads an unpaired electron too widely, which usually lowers a radical's barriers, and can remove them.", "Spin–orbit coupling is left out. It lowers a free halogen atom more than a bound one, so energies from the gas are too low, slightly for Cl and most for I.", "Some of these results are doubtful; see the notes after them."], "reacting_bonds": {"mechanism_searched": "The radical binds to the reacting Si atom, and the bond parts. An attack on the bond's other atom is another step.", "site_and_mechanism": "directly", "bonds_to_form": ["Si49–Cl81"], "bonds_to_break": ["Si49–Ge41"]}, "outcome": "One saddle was found on the path.", "values": [{"quantity": "barrier, for a part of the step", "definition": "The energy of the saddle less that of the path's start.", "eV": {"r²SCAN+rVV10": 0.03, "HSE06-D3(BJ)": 0.06, "rev-vdW-DF2": 0.02, "RPBE": 0.22, "ωB97M-V on a cluster": 0.06}, "agreement": "The slab's 3 methods with dispersion span 0.04 eV.", "zero_point_term_to_add_eV": {"r²SCAN+rVV10": 0.0}}, {"quantity": "saddle's energy from the gas, for a part of the step", "definition": "The energy of the saddle less that of the reactants apart. It's negative where the saddle lies below the gas's level.", "eV": {"r²SCAN+rVV10": -0.27, "HSE06-D3(BJ)": -0.17, "rev-vdW-DF2": -0.4, "RPBE": 0.1, "ωB97M-V on a cluster": -0.06}, "agreement": "The slab's 3 methods with dispersion agree on the sign, and span 0.23 eV, or 85% of r²SCAN+rVV10's value. RPBE, without dispersion, has the opposite sign to r²SCAN+rVV10.", "zero_point_term_to_add_eV": {"r²SCAN+rVV10": 0.01}}, {"quantity": "reverse barrier, for a part of the step", "definition": "The energy of the saddle less that of the path's end. Each method takes its own largest such value, among the sound states that it calculated, so in rev-vdW-DF2 and RPBE it's from intermediate 1 to the saddle.", "eV": {"r²SCAN+rVV10": 1.31, "HSE06-D3(BJ)": 1.32, "rev-vdW-DF2": 1.26, "RPBE": 1.01, "ωB97M-V on a cluster": 1.46}, "agreement": "The slab's 3 methods with dispersion span 0.06 eV, or 5% of r²SCAN+rVV10's value.", "zero_point_term_to_add_eV": {"r²SCAN+rVV10": -0.02}}, {"quantity": "largest rise, for a part of the step", "definition": "Each method's own largest rise from one state to a later one, between the reactants and the products, among the states that it calculated. In r²SCAN+rVV10 it's from the path's start to the saddle.", "eV": {"r²SCAN+rVV10": 0.03, "HSE06-D3(BJ)": 0.06, "rev-vdW-DF2": 0.05, "RPBE": 0.22, "ωB97M-V on a cluster": 0.06}, "agreement": "The slab's 3 methods with dispersion span 0.03 eV.", "zero_point_term_to_add_eV": {"r²SCAN+rVV10": 0.0}}, {"quantity": "adsorption energy", "definition": "The energy of the path's start less that of the reactants apart. It's negative where the gas binds, before it reacts. Only places near the reacting sites were searched.", "eV": {"r²SCAN+rVV10": -0.3, "HSE06-D3(BJ)": -0.24, "rev-vdW-DF2": -0.42, "RPBE": -0.13, "ωB97M-V on a cluster": -0.12}, "agreement": "The slab's 3 methods with dispersion agree on the sign, and span 0.18 eV, or 60% of r²SCAN+rVV10's value. RPBE, without dispersion, has the same sign as r²SCAN+rVV10.", "zero_point_term_to_add_eV": {"r²SCAN+rVV10": 0.01}}, {"quantity": "reaction energy", "definition": "The energy of the path's end less that of the reactants apart. It's negative where the step releases energy. The product is the minimum in which this path ends, and may not be the lowest.", "eV": {"r²SCAN+rVV10": -1.59, "HSE06-D3(BJ)": -1.49, "rev-vdW-DF2": -1.62, "RPBE": -0.9, "ωB97M-V on a cluster": -1.53}, "agreement": "The slab's 3 methods with dispersion agree on the sign, and span 0.13 eV, or 8% of r²SCAN+rVV10's value. RPBE, without dispersion, has the same sign as r²SCAN+rVV10.", "zero_point_term_to_add_eV": {"r²SCAN+rVV10": 0.03}}], "notes": ["A separate search over sites and conformers found no product of this equation alone that lies more than 0.05 eV below this path's.", "No rate is given, since the barrier or the vibrations that were calculated don't support one.", "HSE06-D3(BJ)'s values, and those on a cluster that build on them, are less sure, since the program warned of intermediate 1 (dispersion reference change).", "rev-vdW-DF2's values are less sure, since the program warned of the path's end (changed spin)."], "states": {"about": "All of these are r²SCAN+rVV10's, unless a key names another method. An atom's number is its place in the cell, and a bonded neighbour is any atom within about 1.3 times the sum of the covalent radii, which at a saddle can be a mere contact. Energies count from the surface before the step, with any arriving gas far away. An imaginary wavenumber is from DFT's curvature along a direction that the optimiser's model gave, so its size is a lower limit. Bader's charges are left out where their basins were doubtful, and on a slab with covalent bonds between like atoms, where their signs can mislead. Löwdin's are on another scale, and are too positive by the electrons that their orbitals miss, as their mean shows. Atoms' moments are Hirshfeld's. A slab's gap and edges are those of the whole thin slab at its k-points, surface states and underside included, so they aren't the material's own. Those points omit Γ, so they can overstate even the slab's gap, and serve only to compare states. The dipole is the whole cell's, and is positive where its positive end is on top.", "in_order": [{"state": "the surface before the step", "is": "a minimum", "lengths_Å": {"Si49–Ge41": 2.39}, "bonded_neighbours_Å": {"Ge41": "Si49 2.39, Si50 2.39, Si37 2.40, Si34 2.40", "Si49": "Cl73 2.06, Ge48 2.39, Ge41 2.39, Si52 2.41"}, "loewdin_charges_e": {"Ge41": -0.12, "Si49": 0.42, "mean of all atoms": 0.04}, "gap_eV": {"r²SCAN+rVV10": 1.5, "HSE06-D3(BJ)": 1.94}, "band_edges_from_the_vacuum_eV": {"r²SCAN+rVV10": {"highest_filled": -6.16, "lowest_empty": -4.66}, "HSE06-D3(BJ)": {"highest_filled": -6.49, "lowest_empty": -4.55}}, "dipole_e_Å": -0.65}, {"state": "the arriving gas", "is": "an atom of Cl", "bonded_neighbours_Å": {"Cl81": "none"}, "loewdin_charges_e": {"Cl81": 0.01, "mean of all atoms": 0.01}, "moments_muB": {"molecule": 1.0, "Cl81": 1.0}}, {"state": "the path's start", "is": "a minimum", "energy_eV": -0.3, "lengths_Å": {"Si49–Cl81": 4.27, "Si49–Ge41": 2.4}, "bonded_neighbours_Å": {"Ge41": "Si50 2.39, Si49 2.40, Si37 2.40, Si34 2.41", "Si49": "Cl73 2.07, Ge48 2.39, Ge41 2.40, Si52 2.42", "Cl81": "none"}, "loewdin_charges_e": {"Ge41": -0.11, "Si49": 0.4, "Cl81": -0.19, "mean of all atoms": 0.04}, "moments_muB": {"cell": 1.0, "Cl81": 0.77, "Cl73": 0.13}, "gap_eV": {"r²SCAN+rVV10": 0.28, "HSE06-D3(BJ)": 0.83}, "dipole_e_Å": -0.95}, {"state": "the saddle", "is": "a saddle", "energy_eV": -0.27, "lengths_Å": {"Si49–Cl81": 3.68, "Si49–Ge41": 2.4}, "angles_deg": {"Ge41–Si49–Cl81": 152}, "imaginary_wavenumber_per_cm": 35, "bonded_neighbours_Å": {"Ge41": "Si50 2.39, Si49 2.40, Si37 2.40, Si34 2.41", "Si49": "Cl73 2.07, Ge48 2.40, Ge41 2.40, Si52 2.43", "Cl81": "none"}, "loewdin_charges_e": {"Ge41": -0.11, "Si49": 0.41, "Cl81": -0.22, "mean of all atoms": 0.04}, "moments_muB": {"cell": 1.0, "Cl81": 0.71, "Cl73": 0.18}, "gap_eV": {"r²SCAN+rVV10": 0.22, "HSE06-D3(BJ)": 0.78}, "dipole_e_Å": -0.86}, {"state": "intermediate 1", "is": "a minimum", "energy_eV": -1.54, "lengths_Å": {"Si49–Cl81": 2.12, "Si49–Ge41": 2.95}, "bonded_neighbours_Å": {"Ge41": "Si37 2.38, Si50 2.40, Si34 2.40, Si49 2.95", "Si49": "Cl73 2.08, Cl81 2.12, Si52 2.42, Ge48 2.45, Ge41 2.95", "Cl81": "Si49 2.12"}, "loewdin_charges_e": {"Ge41": -0.07, "Si49": 0.59, "Cl81": -0.22, "mean of all atoms": 0.04}, "moments_muB": {"cell": 1.0, "Ge41": 0.35}, "gap_eV": {"r²SCAN+rVV10": 0.36, "HSE06-D3(BJ)": 0.69}, "dipole_e_Å": -0.68}, {"state": "the path's end", "is": "a minimum", "energy_eV": -1.59, "lengths_Å": {"Si49–Cl81": 2.08, "Si49–Ge41": 3.22}, "bonded_neighbours_Å": {"Ge41": "Si37 2.37, Si34 2.38, Si50 2.39", "Si49": "Cl73 2.07, Cl81 2.08, Si52 2.42, Ge48 2.43", "Cl81": "Si49 2.08"}, "loewdin_charges_e": {"Ge41": -0.08, "Si49": 0.62, "Cl81": -0.2, "mean of all atoms": 0.04}, "moments_muB": {"cell": 1.0, "Ge41": 0.42}, "gap_eV": {"r²SCAN+rVV10": 0.59, "HSE06-D3(BJ)": 0.93}, "dipole_e_Å": -0.65}]}, "structures": {"about": "Positions in Å of the reacting groups and the atoms that hold them, with the vacuum along +z. The minima and saddles are r²SCAN+rVV10's. The slab is periodic in its plane, so two bonded atoms may be printed a cell apart.", "the path's start": "Si34 2.70 8.17 12.46; Si37 5.45 5.42 12.24; Ge41 4.15 6.75 13.76; Ge48 1.41 4.01 13.76; Si49 3.26 4.90 14.98; Si50 5.98 7.66 14.98; Si52 4.97 3.19 14.95; Cl73 2.81 5.46 16.93; Cl81 2.74 3.61 19.03", "the saddle": "Si34 2.70 8.17 12.47; Si37 5.45 5.43 12.22; Ge41 4.15 6.75 13.75; Ge48 1.41 4.01 13.80; Si49 3.29 4.90 15.00; Si50 5.98 7.67 14.97; Si52 5.01 3.18 14.96; Cl73 2.86 5.57 16.92; Cl81 2.73 3.12 18.18", "the path's end": "Si34 2.70 8.19 12.44; Si37 5.44 5.42 12.22; Ge41 4.17 6.78 13.68; Ge48 1.43 4.00 13.87; Si49 3.09 4.42 15.60; Si50 5.98 7.67 14.95; Si52 5.07 3.17 15.00; Cl73 2.89 6.26 16.52; Cl81 2.67 3.19 17.21"}, "notes_on_the_results": {"doubts": ["Si49–Ge41 parted between intermediate 1 and the path's end, where no saddle was located, so the saddles given are those of other parts of the step.", "At the saddle none of the step's own bonds is clearly forming or breaking: each is either well beyond a bond's length or little changed by the unstable mode, in which Cl81 moves most. So it's either a very loose saddle or that of another motion on the way, such as a group's turning. Values that rest on it are this path's, and a better path may lie lower.", "The single point of intermediate 1 has a force of 0.28 eV/Å, where the run that made its structure had 0.02.", "The program warned of the electronic state or energy of intermediate 1 (changed spin).", "The program warned of the electronic state or energy of the path's end (changed spin)."]}, "run_times": ["r²SCAN+rVV10 relaxation, with the learned potential PET-MAD choosing the steps, 5 runs (80 to 81 atoms): 26 to 1,167 s each on 16 vCPUs (AMD EPYC, Intel Xeon).", "r²SCAN+rVV10 single point, with a search for lower electronic states, 9 runs (80 to 81 atoms): 52 to 870 s each on 16 vCPUs (AMD EPYC, Intel Xeon, Intel Xeon 6975P-C).", "search for the step's paths with the learned potential PET-MAD and D3(BJ) (81 atoms): 1,552 s on 16 vCPUs (AMD EPYC).", "starts for a second search with the learned potential PET-MAD and D3(BJ) (81 atoms): 147 s on 8 vCPUs (AMD EPYC).", "searches for saddles and their ends with a learned potential, and not DFT (81 atoms): 106 s on one shared H100.", "single points on a second search's paths with the learned potential PET-MAD and D3(BJ) (81 atoms): 52 s on 4 vCPUs (AMD EPYC).", "r²SCAN+rVV10 relaxation of a molecule in the DFT code, with the learned potential PET-MAD choosing the steps (1 atoms): 75 s on 8 vCPUs (AMD EPYC).", "r²SCAN+rVV10 single point of a molecule in the DFT code, with a search for lower electronic states (1 atoms): 127 s on 8 vCPUs (AMD EPYC).", "r²SCAN+rVV10 search for saddles and their ends in the DFT code, with the learned potential PET-MAD choosing the steps (81 atoms): 4,063 s on 16 vCPUs (AMD EPYC).", "search for the lowest product with the learned potential PET-MAD and D3(BJ) (81 atoms): 136 s on 16 vCPUs (Intel Xeon).", "first guesses at the step's saddles with the learned potential PET-MAD and D3(BJ) (81 atoms): 219 s on 16 vCPUs (AMD EPYC).", "relaxations with a learned potential, and not DFT (81 atoms): 19 s on one shared H100.", "checks of the proposed structures with the learned potential PET-MAD and D3(BJ) (81 atoms): 22 s on 8 vCPUs (AMD EPYC).", "rev-vdW-DF2 single point of a molecule in the DFT code, with a search for lower electronic states (1 atoms): 102 s on 8 vCPUs (AMD EPYC).", "RPBE single point of a molecule in the DFT code, with a search for lower electronic states (1 atoms): 35 s on 8 vCPUs (AMD EPYC).", "HSE06-D3(BJ) single point of a molecule in the DFT code, with a search for lower electronic states (1 atoms): 33 s on 8 vCPUs (AMD EPYC).", "rev-vdW-DF2 single point, with a search for lower electronic states (80 atoms): 63 s on 16 vCPUs (AMD EPYC).", "RPBE single point, with a search for lower electronic states (80 atoms): 61 s on 16 vCPUs (Intel Xeon).", "HSE06-D3(BJ) single point, with a search for lower electronic states (80 atoms): 13 s on one H200.", "rev-vdW-DF2 single points on 4 structures in the DFT code, with a search for lower electronic states (81 atoms): 539 s on 16 vCPUs (Intel Xeon).", "RPBE single points on 4 structures in the DFT code, with a search for lower electronic states (81 atoms): 552 s on 16 vCPUs (Intel Xeon).", "HSE06-D3(BJ) single points on 4 structures in the DFT code, with a search for lower electronic states (81 atoms): 71 s on one H100.", "r²SCAN+rVV10 force constants by finite differences in the DFT code, 5 runs (80 to 81 atoms): 531 to 1,682 s each on 16 vCPUs (AMD EPYC, Intel Xeon, Intel Xeon 6975P-C).", "r²SCAN+rVV10 force constants by finite differences in the DFT code (1 atoms): 80 s on 8 vCPUs (AMD EPYC).", "single points of a molecule or a capped cluster in HSE06-D3(BJ), ωB97M-V, r²SCAN+rVV10, in a triple-zeta basis, in the DFT code, 6 runs (1 to 26 atoms): 4 to 345 s each on 8 vCPUs (AMD EPYC, Intel Xeon)."]}